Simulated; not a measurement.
{"property": "XPS core-level shifts at a defect", "host": "monoclinic HfO₂", "formula": "HfO2", "space_group": "P2_1/c", "defect": "Al on a site of Hf next to Lu on a site of Hf", "symbol": "Al_Hf–Lu_Hf(-2)", "charge": -2, "series": ["Core-level shifts of Lu in monoclinic HfO₂", "Core-level shifts of Al in monoclinic HfO₂", "Core-level shifts of the host's atoms around a guest on a site of Hf next to Lu on a site of Hf in monoclinic HfO₂"], "method": "Every value is calculated by DFT, and not measured, in the plane-wave PAW program VASP 6.6.1. The cell has 144 sites, on a lattice from r²SCAN in our DFT code, with one mean-value k-point, a cutoff of 410 eV, a finer grid for the density than usual and the PAW files Al_GW, Hf_sv_GW, Lu and O. The start is the lowest state of this charge in an earlier search of many sites, shapes and spins, in r²SCAN and HSE06. Its relaxation is in the meta-GGA r²SCAN, as a closed shell. That state's bonds, charges and core levels are used to choose at most three atoms, within 5.5 Å of the defect. On that structure, r²SCAN, the screened hybrid HSE06 and the GGA PBEsol give each one's binding energy as the difference of two total energies (ΔSCF), without and with a whole core hole. Its electron leaves the cell, the valence electrons relax, and the atoms and the other core electrons are held. The hole has no spin, and there is no spin–orbit coupling. Such an energy holds a constant of the PAW file, so only its shift is given, from a reference in the same supercell. Our own code aligns each cell with the perfect one by its far atoms' core levels, and takes out the potential of a charged defect's images, as Kumagai and Oba's point charges (Phys. Rev. B 89, 195205) in the crystal's calculated static permittivity. Bader charges are from critic2, with the smooth valence density summed in the whole density's basins, so they can differ from all-electron ones. The warm-ups start from neutral atoms' density, which in a charged cell draws a harmless warning from VASP's mixer (BRMIX).", "definitions": "A positive shift is to a higher binding energy. It's that between two peaks of one sample, with one Fermi level, in the limit of few defects. A defect that moves the Fermi level also moves all the peaks together, which isn't counted. A charged defect's own potential is counted, with no screening by free carriers or by a nearby defect of the other sign. The initial-state part is from the Kohn–Sham core level in the ground state, and the screening part is the rest, which is negative where the electrons screen the hole better than at the reference. The final state is the one that an SCF with a closed shell reached, and there are no satellites, widths or intensities. Few atoms lie beside a dilute defect, so a shift doesn't show that its peak could be seen. A small v is a vacancy.", "lab_check": "This method missed its lab check, whose mark was a mean miss of 25%. On 36 shifts of a host's atom with one or two known bonds changed, r²SCAN's mean miss was 0.63 eV, or 56% of the measured shifts' mean size (59% in HSE06 and 52% in PBEsol). Of the 34 that were measured at 0.3 eV or more, it gave 33 the right sign and 1 almost no shift, but it gave the smaller shift of Si–H in silicon the wrong sign. All are lines of O, C, Si, Ge or As, so no metal's line was checked, and none was measured at a lone defect in a bulk crystal. They are of the same bond at a surface, at an interface or in a film, where its strain, screening and charge differ. Our shift was too large in 13 of the 14 where our defect was charged (mostly O–H), and too small in 15 of the 22 where it was neutral. On 6 shifts between two forms of a guest, mostly in heavily doped or implanted samples, r²SCAN's mean miss was 2.55 eV (89%), with every sign right. Most of that miss is from two shifts in SiO₂ between forms of opposite charge, which it made about 2.5 times too large.", "known_error": "In our tests in r²SCAN, a cell about twice as large moved 35 shifts at 16 charged defects by a mean 0.02 eV (1.5% of their mean size) and at most 0.08, and 12 shifts at 6 neutral ones by a mean 0.04 eV (6%) and at most 0.15, at a deep defect in silicon. A cutoff of 600 eV with harder PAW files for the light elements moved 20 shifts by a mean 0.01 eV (0.7%). Like atoms' core levels in the perfect cells differ by up to 0.04 eV, and mostly by under 0.01, so a shift of under 0.1 eV means little. Searching 61 defects again, with three times the random moves, found a lower state at 7 of their 183 stable charges (4%).", "notes": ["In our tests on a few gas molecules, the frozen core of this PAW file for Al put two Al 2p shifts a mean 0.15 eV (12%) off all-electron ΔSCF's in PySCF."], "lines": [{"line": "Lu 4d", "atom": "Lu1", "which": "the defect's own Lu", "neighbours_in_r²SCAN": "7 O at 2.14 to 2.41 Å", "Bader_charge_in_r²SCAN_e": 2.21, "against": "the line of Lu_Hf(-1) in the same crystal", "shift_eV": {"r²SCAN": 0.02, "HSE06": 0.03, "PBEsol": 0.01}, "agreement_between_methods": "The three methods agree that it's within 0.1 eV of zero. They span 0.02 eV.", "parts_in_r²SCAN_eV": {"initial_state": -0.01, "screening": 0.03}, "alignment_and_images_included_in_r²SCAN_eV": -0.25, "reference_sites_in_r²SCAN": [{"neighbours": "7 O at 2.14 to 2.33 Å", "Bader_charge_e": 2.2}]}, {"line": "Al 2p", "atom": "Al2", "which": "the defect's own Al", "neighbours_in_r²SCAN": "6 O at 1.86 to 2.11 Å", "Bader_charge_in_r²SCAN_e": 2.53, "against": "the line of Al_Hf(-1) in the same crystal", "shift_eV": {"r²SCAN": -0.37, "HSE06": -0.38, "PBEsol": -0.35}, "agreement_between_methods": "The three methods agree on the sign. They span 0.03 eV, or 8% of their mean size.", "parts_in_r²SCAN_eV": {"initial_state": -0.38, "screening": 0.01}, "alignment_and_images_included_in_r²SCAN_eV": -0.24, "reference_sites_in_r²SCAN": [{"neighbours": "6 O at 1.85 to 2.12 Å", "Bader_charge_e": 2.53}]}, {"line": "O 1s", "atom": "O4", "which": "the O whose bonds the defect changes most, or one of several such, which is on or near a site of its own, 1.9 Å from the nearest part of the defect", "neighbours_in_r²SCAN": "1 Al at 1.86 Å, 1 Hf at 2.07 Å and 1 Lu at 2.21 Å", "Bader_charge_in_r²SCAN_e": -1.45, "against": "the line of O on the same kind of site in the perfect crystal", "shift_eV": {"r²SCAN": -0.93, "HSE06": -0.99, "PBEsol": -0.91}, "shift_from_the_mean_line_of_all_its_sites_eV": {"r²SCAN": -1.18, "HSE06": -1.25, "PBEsol": -1.14}, "agreement_between_methods": "The three methods agree on the sign. They span 0.08 eV, or 8% of their mean size.", "parts_in_r²SCAN_eV": {"initial_state": -1.07, "screening": 0.14}, "alignment_and_images_included_in_r²SCAN_eV": -0.51, "reference_sites_in_r²SCAN": [{"share": 0.5, "neighbours": "4 Hf at 2.14 to 2.25 Å", "Bader_charge_e": -1.36, "shift_from_the_mean_eV": 0.24}, {"is_this_atom's": true, "share": 0.5, "neighbours": "3 Hf at 2.04 to 2.14 Å", "Bader_charge_e": -1.3, "shift_from_the_mean_eV": -0.24}]}], "structure_in_r²SCAN": {"shape": "One Lu lies on a 7-fold site of Hf, with 7 O at 2.14 to 2.41 Å. One Al lies on a 7-fold site of Hf, with 6 O at 1.86 to 2.11 Å. Those two atoms are 3.75 Å apart.", "largest_force_eV_per_Å": 0.02, "triplet_above_the_closed_shell_at_this_structure_and_k_point_eV": 4.63, "nearest_and_most_shifted_atoms": {"columns": "atom, x, y and z (Å from the defect's middle), Bader charge (e), and initial-state shift (eV; Al 2p, Hf 4f, Lu 4d and O 1s) from its own site in the perfect crystal, or for one of the defect's own atoms from its reference", "rows": ["Lu1 -1.324 1.296 0.298 +2.21 -0.01", "Al2 1.324 -1.296 -0.298 +2.53 -0.38", "O3 -0.229 -2.302 -0.437 -1.40 -0.62", "O4 0.526 0.122 0.614 -1.45 -1.07", "O5 0.702 -0.572 -1.989 -1.38 -0.57", "O6 2.095 -2.483 1.214 -1.43 -0.63", "O7 2.476 -2.724 -1.320 -1.41 -0.47", "O8 2.951 -0.155 -1.013 -1.43 -0.68", "O9 -0.223 2.972 -0.447 -1.31 -0.73", "O10 -0.613 2.057 2.244 -1.32 -0.64", "O11 -2.140 -0.149 -1.164 -1.37 -0.55", "O12 -2.574 -0.211 1.537 -1.36 -0.46", "O13 -3.033 2.528 1.330 -1.37 -0.61", "O14 -2.599 2.470 -1.372 -1.37 -0.57", "O15 2.836 0.040 1.737 -1.31 -1.19", "Hf16 -1.017 -1.628 -2.298 +2.65 -0.46", "Hf17 1.065 0.895 2.457 +2.64 -0.70"]}, "references": {"Al_Hf(-1)": "One Al lies on a 7-fold site of Hf, with 6 O at 1.85 to 2.12 Å.", "Lu_Hf(-1)": "One Lu lies on a 7-fold site of Hf, with 7 O at 2.14 to 2.33 Å."}, "primitive_cell_Å": ["5.1136 0.0000 -0.0068", "0.0000 5.1816 0.0000", "-0.8647 0.0000 5.2237"], "supercell_matrix": [[-1, 2, -1], [1, 2, 1], [2, -1, -1]], "nearest_image_Å": 12.4}, "run_times": ["r²SCAN relaxation in VASP, with core levels and a triplet's single point, 3 runs (144 atoms): 771 to 1,594 s each on 16 vCPUs (AMD EPYC, Intel Xeon).", "r²SCAN relaxation of the perfect cell in VASP, with core levels (144 atoms): 401 s on 16 vCPUs (AMD EPYC).", "r²SCAN single point in VASP, and its Bader charges in critic2, 4 runs (144 atoms): 411 to 600 s each on 16 vCPUs (AMD EPYC, Intel Xeon).", "r²SCAN single points without a core hole and with each, in VASP, from a semilocal warm-up, 4 runs (144 atoms): 305 to 1,558 s each on 16 vCPUs (AMD EPYC, Intel Xeon).", "HSE06 single point without a core hole, in VASP, from a semilocal warm-up, 4 runs (144 atoms): 1,253 to 2,273 s each on 16 vCPUs (AMD EPYC, Intel Xeon).", "HSE06 single point with a core hole, in VASP, from a semilocal warm-up, 7 runs (144 atoms): 1,078 to 2,141 s each on 16 vCPUs (AMD EPYC, Intel Xeon).", "PBEsol single points without a core hole and with each, in VASP, from a semilocal warm-up, 4 runs (144 atoms): 318 to 910 s each on 16 vCPUs (AMD EPYC, Intel Xeon).", "PBEsol single point without a core hole, in VASP, from a semilocal warm-up (144 atoms): 178 s on 16 vCPUs (AMD EPYC)."]}